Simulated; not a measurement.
{"formula": "RhCu5Zn6", "space_group": "Cmmm", "property": "plasma frequency and Fermi velocity", "method": {"name": "r²SCAN", "program": "The DFT code and BoltzTraP2 26.3.1", "known_error": "In our tests on 28 metals, its plasma frequencies missed the measured ones by 13% in the median and were mostly too high, most of all in the magnets Fe and FeSn, at 1.7 and 2.6 times the measured."}, "notes": ["BoltzTraP2 interpolated the bands from 4288 irreducible k-points. The sums over the Fermi surface are at 300 K, without spin–orbit coupling. The plasma frequency is Drude's, unscreened. All electrons are taken to have one mean free path λ, which isn't calculated. Correlations that make electrons heavier are left out."], "structure": {"cell": {"a": 3.773, "b": 11.481, "c": 7.007}, "sites": [["Rh", "2a", 0, 0, 0], ["Cu", "2d", 0, 0, 0.5], ["Cu", "4i", 0, 0.329, 0], ["Cu", "4j", 0, 0.3302, 0.5], ["Zn", "4l", 0, 0.5, 0.2532], ["Zn", "8n", 0, 0.166, 0.2515]], "relaxed_in": "r²SCAN", "starting_structure": "a calculated one from the Alexandria database"}, "values": {"plasma_frequency_eV": 6.24, "rms_fermi_velocity_1e5_m_per_s": 7.86, "resistivity_times_mean_free_path_1e-16_ohm_m2": 10.5, "lowest_plasma_frequency_eV": 5.68, "highest_plasma_frequency_eV": 6.65, "resistivity_times_mean_free_path_along_best_axis_1e-16_ohm_m2": 9.14, "resistivity_times_mean_free_path_along_worst_axis_1e-16_ohm_m2": 11.9}, "ground_state": {"method": "r²SCAN", "program": "dft", "energy_above_hull_meV_per_atom": 28, "magnetic_order": "none"}, "notes_on_the_results": {"notes": ["The plasma frequency is 6.65 eV along a, 6.35 along c and 5.68 along b, with a root mean square of 6.24. On their own k-mesh, these sums have 0.31 states per eV and atom at the Fermi level.", "The resistivity times λ is 9.14 × 10⁻¹⁶ Ω m² along a, 10.7 along c and 11.9 along b, with a harmonic mean of 10.5."]}, "run_times": {"this_property": ["r²SCAN single point with band energies, 14 runs (12 atoms, 288 k-points): from 11 s (bands at 99 k-points) to 28 s (bands at 857 k-points) on 16 vCPUs, summing to 5.2 min.", "BoltzTraP2, band interpolation and Boltzmann transport, 4 runs (12 atoms, 8 bands): from 11 s (99 irreducible k-points) to 26 s (1,463 irreducible k-points) on 4 vCPUs (AMD EPYC), summing to 63 s.", "BoltzTraP2, band interpolation and Boltzmann transport (12 atoms, 8 bands, 4,288 irreducible k-points): 70 s on 32 vCPUs (AMD EPYC).", "Together these used 2.1 vCPU-hours."]}}